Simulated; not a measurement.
{"formula": "Pb3O2(SO4)", "space_group": "P2_1/m", "property": "relaxed structure and formation energy", "method": {"name": "r²SCAN+rVV10", "program": "dft", "known_error": "On crystals of molecules or chains in our tests, it missed measured formation enthalpies by 0.07 eV per atom and volumes by 3% on average. Its competing phases and elements may have used any of our builds. Put on one zero, their energies agreed within 0.13 meV per atom in nine of ten, but about one magnetic run in fifty ended in another state."}, "notes": ["A learned potential took the relaxation's first steps, and DFT finished it. No distortion of lower symmetry was looked for, except any that an order of spins or orbitals brings, so the crystal may be unstable against one.", "The values with spin–orbit coupling rest on a further run, with no atom moved. All the others leave it out. In our tests on four compounds of Pb, formation energies lay 0.12 eV per atom below measured enthalpies on average without the coupling, and 0.03 below with it.", "The hull is built from a list of measured and predicted phases of these elements, in the same method. Most of those were relaxed by a learned potential and then loosely by DFT, which in a few left the potential's cell as it was.", "Without spin–orbit coupling, which lowers free atoms of Tl, Pb, Bi and Po, the cohesive energy is too high.", "A label such as Pb1 counts that element's sites, in the structure's order.", "The formation energy is relative to fcc Pb, orthorhombic S₈ and O₂ molecules.", "The gap in r²SCAN+rVV10 is typically 20 to 30% too narrow, by our tests.", "With spin–orbit coupling a gap in r²SCAN+rVV10 is usually too narrow, so it needn't be nearer the real one than the gap without."], "structure": {"cell": {"a": 7.12, "b": 5.747, "c": 7.996, "beta": 101.55}, "sites": [["Pb", "2e", 0.0829, 0.25, 0.373], ["Pb", "2e", 0.225, 0.25, 0.8473], ["Pb", "2e", 0.6035, 0.25, 0.4166], ["S", "2e", 0.6993, 0.25, 0.859], ["O", "2e", 0.8216, 0.25, 0.726], ["O", "2e", 0.8241, 0.25, 0.0294], ["O", "4f", 0.1762, 0.0011, 0.6198], ["O", "4f", 0.4267, 0.5412, 0.1653]], "relaxed_in": "r²SCAN+rVV10", "before_relaxation": {"source": "a measured one from the Crystallography Open Database", "space_group": "P2_1/m", "cell": {"a": 7.168, "b": 5.771, "c": 8.036, "beta": 102.4}, "sites": [["Pb", "2e", 0.0804, 0.25, 0.3733], ["Pb", "2e", 0.2262, 0.25, 0.8458], ["Pb", "2e", 0.6056, 0.25, 0.414], ["S", "2e", 0.7084, 0.25, 0.8617], ["O", "2e", 0.818, 0.25, 0.718], ["O", "2e", 0.836, 0.25, 0.031], ["O", "4f", 0.177, 0.002, 0.62], ["O", "4f", 0.416, 0.543, 0.166]]}}, "values": {"formation_energy_eV_per_atom": -1.505, "energy_above_hull_meV_per_atom": 4, "cohesive_energy_eV_per_atom": 4.45, "band_gap_eV": 3.24, "gap_is_direct": false, "least_direct_gap_eV": 3.34, "density_g_per_cm3": 7.77, "volume_Å3_per_atom": 16.03, "magnetic_order": "none", "formation_energy_with_spin_orbit_eV_per_atom": -1.423, "band_gap_with_spin_orbit_eV": 3.07, "least_direct_gap_with_spin_orbit_eV": 3.14, "dimensions_of_bonding": 1, "is_polar": false, "nearest_neighbours_Å": {"S–O": 1.47, "Pb–O": 2.19}, "neighbours": {"Pb1": "5 O (2 at 2.35, 2 at 2.42 and 1 at 2.99 Å) [2 more O at 3.09 Å]", "Pb2": "5 O (2 at 2.29, 2 at 2.77 and 1 at 2.84 Å, the nearest two 77° apart) [4 more O at 3.08 to 3.14 Å]", "Pb3": "5 O (2 at 2.19, 1 at 2.64 and 2 at 2.72 Å, the nearest two 82° apart)", "S": "4 O (1 at 1.47, 2 at 1.49 and 1 at 1.50 Å)", "O1 and O4": "1 S at 1.49 to 1.50 Å and 2 Pb at 2.64 to 2.84 Å", "O2": "1 S at 1.47 Å and 1 Pb at 2.99 Å (S–O–Pb 179°)", "O3": "4 Pb at 2.19 to 2.42 Å"}, "shortest_distances_of_other_pairs_Å": {"Pb–Pb": 3.5}, "lowest_mixture_of_other_formulas": [{"formula": "Pb2O(SO4)", "space_group": "C2/m", "share_of_atoms": 0.533, "formation_energy_eV_per_atom": -1.566, "structure_is_from": "the Materials Project"}, {"formula": "Pb5O4(SO4)", "space_group": "P2_1/c", "share_of_atoms": 0.467, "formation_energy_eV_per_atom": -1.444, "structure_is_from": "the Materials Project"}], "energy_above_that_mixture_meV_per_atom": 4}, "measured": ["Measured at an unlisted temperature: a = 7.168 Å, b = 5.771 Å, c = 8.036 Å and β = 102.40° (Zeitschrift für Kristallographie 156, 209, 1981; COD 8103588). The relaxed volume is 1.3% smaller. In the measured cell, the relaxed fractional coordinates put every atom within 0.09 Å of its measured place.", "Measured: density 7.59 g/cm³ (β, monoclinic).", "Measured: density 7.6 g/cm³ (β, monoclinic).", "Measured: formation enthalpy -1373.1 kJ/mol, or -1.4231 eV/atom (298 K).", "Measured: formation enthalpy -334.4 kcal/mol, or -1.45 eV/atom (298 K).", "Measured: volume 16.23 Å³/atom (diffraction)."], "notes_on_the_results": {"notes": ["Through its 5 O, Pb1 shares edges with 4 Pb, and corners with 4 Pb (Pb–O–Pb 111 to 112°) and 1 S. Through its 5 O, Pb2 shares edges with 3 Pb and 1 S, and corners with 3 Pb (Pb–O–Pb 111 to 133°) and 1 S. Through its 5 O, Pb3 shares edges with 3 Pb, and corners with 3 Pb (Pb–O–Pb 112 to 133°) and 3 S. Through its 4 O, S shares an edge with 1 Pb, and corners with 5 Pb.", "The strongest bonds, judged by their lengths, form chains, and the shortest contact between those is Pb–O at 2.72 Å.", "Another structure of this formula, one from the Materials Project in space group P-1, is level with the crystal, and has nearly the same volume.", "The relaxed crystal is itself among the listed phases, one from the Materials Project, and the Materials Project or the COD lists a sample in its space group.", "No moments survive from a start with parallel spins.", "The band gap is indirect, from a point near k = (0, 0.29, 0.06) to a point near k = (0.5, 0.13, 0). The least direct gap lies at a point near k = (0.12, 0.19, 0.14). Here k is in the reciprocal axes of the conventional cell."]}, "run_times": {"relaxation_and_ground_state": ["r²SCAN+rVV10 single point (20 atoms, 36 k-points, spin-polarised): 8 s on 16 vCPUs (AMD EPYC).", "r²SCAN+rVV10 single point (20 atoms, 24 k-points): 13 s on 4 vCPUs (AMD EPYC).", "r²SCAN+rVV10 relaxation, 2 runs (20 atoms): 12 s (120 k-points, 2 steps) and 15 s (36 k-points, 11 steps) on 16 vCPUs (AMD EPYC).", "r²SCAN+rVV10 single point with band energies, 3 runs (20 atoms, 36 k-points): from 8 s (bands at 15 k-points) to 13 s (bands at 92 k-points) on 16 vCPUs (AMD EPYC), summing to 33 s.", "r²SCAN+rVV10+SOC single point with band energies, 2 runs (20 atoms, 24 k-points): 16 s (with a search for the band edges over many further k-points) and 17 s (bands at 17 k-points) on 16 vCPUs (AMD EPYC).", "Together these used 28 vCPU-minutes."]}}